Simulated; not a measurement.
{"formula": "BaTi3Bi4", "space_group": "Fmmm", "property": "electric field gradients and quadrupole couplings", "method": {"name": "r²SCAN+rVV10", "program": "dft", "known_error": "In our tests on 74 crystals, 83 quadrupole couplings of various elements lay typically 10% from the measured ones, and within 25% four times in five, though small ones can be far off."}, "notes": ["The gradients are for atoms at rest. Vzz is the tensor's principal value of largest size. A coupling is the size of eQVzz/h, for the isotope's tabulated quadrupole moment Q (Stone, IAEA, INDC(NDS)-0833, 2021, and for Bi arXiv:2503.19488). A site's number counts its element's sites in the structure's order. The gradients are calculated with harder PAW data than usual, which can change the gradients at elements other than Bi by about a tenth.", "Spin–orbit coupling is left out, which can move the gradients at and beside Bi. In our tests it moved some heavy elements' by next to nothing, and Bi's in Bi₂Se₃ by over half."], "caution": "Some of these results are doubtful; see the notes after them.", "values": {"sites": {"Ba": {"Vzz_1e21_V_per_m2": -3.48, "asymmetry": 0.56, "isotope": "137Ba", "quadrupole_coupling_size_MHz": 19.8, "highest_NQR_line_MHz": 10.4}, "Ti1": {"Vzz_1e21_V_per_m2": -5.04, "asymmetry": 0.09, "isotope": "49Ti", "quadrupole_coupling_size_MHz": 30.1, "highest_NQR_line_MHz": 6.45}, "Ti2": {"Vzz_1e21_V_per_m2": -4.83, "asymmetry": 0.08, "isotope": "49Ti", "quadrupole_coupling_size_MHz": 28.9, "highest_NQR_line_MHz": 6.18}, "Bi1": {"Vzz_1e21_V_per_m2": -40.0, "asymmetry": 0.1, "Vzz_axis": "along c", "isotope": "209Bi", "quadrupole_coupling_size_MHz": 408, "highest_NQR_line_MHz": 67.9}, "Bi2": {"Vzz_1e21_V_per_m2": 17.0, "asymmetry": 0.0, "Vzz_axis": "along c", "isotope": "209Bi", "quadrupole_coupling_size_MHz": 174, "highest_NQR_line_MHz": 28.9}, "Bi3": {"Vzz_1e21_V_per_m2": -43.1, "asymmetry": 0.13, "Vzz_axis": "along c", "isotope": "209Bi", "quadrupole_coupling_size_MHz": 440, "highest_NQR_line_MHz": 73.2}}}, "structure": {"cell": {"a": 6.041, "b": 10.419, "c": 26.507}, "sites": [["Ba", "8i", 0, 0, 0.1981], ["Ti", "8i", 0, 0, 0.4142], ["Ti", "16j", 0.25, 0.25, 0.087], ["Bi", "8h", 0, 0.3319, 0], ["Bi", "8i", 0, 0, 0.0652], ["Bi", "16m", 0, 0.165, 0.3273]], "relaxed_in": "r²SCAN+rVV10", "starting_structure": "a guess, made by putting other elements into another crystal's structure, and relaxing or resizing it with learned potentials"}, "ground_state": {"method": "r²SCAN+rVV10", "program": "dft", "energy_above_hull_meV_per_atom": 0, "magnetic_order": "none"}, "notes_on_the_results": {"notes": ["By Löwdin's projections, Bi1's p orbital along the axis of Vzz holds 1.32 electrons, and the two across it 1.16 each on average; Bi2's p orbital along the axis of Vzz holds 1.16 electrons, and the two across it 1.26 each on average; Bi3's p orbital along the axis of Vzz holds 1.34 electrons, and the two across it 1.13 each on average. These counts move charge from anions to cations, so they compare only between sites with like neighbours, and to about 0.03 electron. In our tests such counts followed large changes of a gradient, but not always those of about 10%.", "At Ba, Ti1 and Ti2, a coarser mesh of k-points may change the gradient by up to a quarter, or by 0.04 × 10²¹ V/m² where it is small."]}, "run_times": {"this_property": ["r²SCAN+rVV10 single point with electric field gradients, 2 runs (16 atoms, 800 eV cutoff): 62 s (243 k-points) and 2.0 min (468 k-points) on 16 vCPUs (AMD EPYC).", "r²SCAN+rVV10 single point (16 atoms, 243 k-points): 30 s on 16 vCPUs (AMD EPYC).", "Together these used 57 vCPU-minutes."]}}